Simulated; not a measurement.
{"formula": "BaCa2MgSi2O8", "space_group": "P-3", "property": "point defect", "of": {"defect": "F on O's site", "site": ["O", "2d", "1/3", "2/3", 0.0085]}, "method": {"name": "r²SCAN supercell at one k-point, searched from several starting structures in PBEsol, corrected for its size, and set against HSE06's band edges", "program": "VASP 6.6.1, with our DFT code for the band edges and the permittivity, and pydefect 0.10.1 for the correction", "known_error": "Twenty donors' levels were 0.15 eV from measured ones on average, but the seven deeper than 0.1 eV were 0.4 off and the worst 1.4; formation energies were 0.5 eV off for Schottky and Frenkel pairs, nearly all in halides, and a like calculation of neutral oxygen vacancies was 0.8 eV off."}, "notes": ["The remaining notes are on the crystal's structure and ground state.", "The gap in r²SCAN is typically 20 to 30% too narrow, by our tests."], "caution": "Some of these results are doubtful; see the notes after them.", "structure": {"cell": {"a": 5.425, "c": 6.8}, "sites": [["Ba", "1a", 0, 0, 0], ["Ca", "2d", "1/3", "2/3", 0.3407], ["Mg", "1b", 0, 0, 0.5], ["Si", "2d", "1/3", "2/3", 0.7727], ["O", "2d", "1/3", "2/3", 0.0085], ["O", "6g", 0.1163, 0.3544, 0.6752]], "relaxed_in": "r²SCAN", "starting_structure": "a measured one from the Crystallography Open Database"}, "values": {"host_band_gap_eV": 6.93, "stable_charges": [1, -1], "transition_levels": [{"charges": "+1/-1", "above_valence_band_eV": 5.42, "below_conduction_band_eV": 1.51}], "formation_energy_with_fermi_level_at_valence_band_top_eV": {"+1": -3.12, "0": 2.82, "-1": 7.72}, "formation_energy_with_fermi_level_in_mid_gap_eV": 0.34, "growth_for_these_energies": {"favours_the_defect": "most", "chemical_potentials_from_elements_at_0_K_eV": {"F": -5.31, "O": -4.79}, "in_equilibrium_with": ["elemental Si", "solid CaMgSiO₄ from the Materials Project", "solid BaF₂ from the Materials Project", "solid CaF₂ from the Materials Project"]}}, "ground_state": {"method": "r²SCAN", "program": "our DFT code", "energy_above_hull_meV_per_atom": 0, "magnetic_order": "none"}, "notes_on_the_results": {"notes": ["Charges from +1 to −1 were calculated, in a supercell of 112 atoms whose images lie 10.9 Å apart. There, at one mean-value k-point, away from Γ, VASP relaxed ten defect structures with PBEsol, and then, with r²SCAN, the best at each charge that the defect held. A relaxation stops, often at its first step in the second functional, once it is predicted to gain under 4 meV more in the first or 8 meV in the second, and that gain is counted. One that runs out of steps may have up to 50 meV left. The size correction (after Kumagai and Oba) uses a static permittivity of 10.2 to 13.8 by axis. Of two sites it is on the one that is lowest at a charge of +1, by 0.43 eV in PBEsol. Its other charges were started only there, and on another site its levels may differ.", "Aligned by the mean electrostatic potential, HSE06's valence-band top lies 0.79 eV below r²SCAN's, and its conduction-band bottom 0.15 eV above r²SCAN's, whose gap is 5.99 eV with the supercell's settings. Unless it is said below, a deep level stays put while those edges move, so its depth changes by that edge's shift.", "The level (+1/−1) takes more than one electron at once (negative U), and there the charge 0 lies 0.52 eV higher.", "At a charge of +1, it has 1 Si at 1.66 Å and 1 Ca at 2.50 Å, where O had 1 Si at 1.60 Å and 1 Ca at 2.26 Å. At a charge of −1, it has 1 Si at 2.00 Å, 1 Ca at 2.16 Å, 2 O at 2.38 Å and 1 Ba at 2.62 Å, where O had 1 Si at 1.60 Å and 1 Ca at 2.26 Å (of which 1 Si is now 2.70 Å away), and lies 1.5 Å off the site.", "F₂ and O₂ are taken as no richer than at 1000 K and 1 bar, and all else is at 0 K. With the Fermi level less than 3.12 eV above the valence-band top its energy is below zero, so it would form until it had pushed the Fermi level back.", "Only the nearest neighbours are listed, so longer bonds may be left out. HSE06 often makes so wide a gap too narrow, by a few tenths of an eV or, in the widest, by over 2 eV, so levels may lie further from one edge or both than is given, and one just inside the true gap may be missed. The edges' error also passes into the formation energies of charged states, and of those with a shallow or localised carrier.", "The remaining notes are on the crystal's structure and ground state.", "Learned potentials relaxed some other structures of this formula and put them higher, and DFT didn't calculate them, so one may still be lower."]}, "run_times": {"this_property": ["Our DFT code, r²SCAN single point (14 atoms, 72 k-points): 8 s on 4 vCPUs (AMD EPYC).", "Our DFT code, HSE06 single point with band energies (14 atoms, 36 k-points, bands at 1 k-point): 34 s on 16 vCPUs (AMD EPYC).", "Our DFT code, r²SCAN single point with band energies (14 atoms, 135 k-points, bands at 4 k-points): 8 s on 4 vCPUs (AMD EPYC).", "Our DFT code, r²SCAN DFPT Γ-point phonons, permittivity and Born charges with their ground state (14 atoms, 72 k-points, further k-points of its own for the field's response): 18 s on 16 vCPUs (AMD EPYC).", "pydefect, finite-size charge corrections, 9 runs: 2 to 3 s each on 4 vCPUs (AMD EPYC), summing to 20 s.", "Its runs, timed or not, include those on the perfect crystal, and any on an element, but not those behind its hull of competing phases."]}}